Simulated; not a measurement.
{"formula": "RbCrSnTe3", "space_group": "P2_1/m", "property": "relaxed structure and formation energy", "method": {"name": "r²SCAN+rVV10", "program": "dft"}, "notes": ["A learned potential took the relaxation's first steps, and DFT finished it. No distortion of lower symmetry was looked for, except any that an order of spins or orbitals brings, so the crystal may be unstable against one.", "The values with spin–orbit coupling rest on a further run, with no atom moved and the spins started along c. All the others leave it out.", "The hull is built from a list of measured and predicted phases of these elements, in the same method. Most of those were relaxed by a learned potential and then loosely by DFT, which in a few left the potential's cell as it was.", "In our tests the cohesive energies of 22 transition metals missed by 0.4 eV per atom on average, and a compound carries its elements' errors in proportion.", "A label such as Te1 counts that element's sites, in the structure's order.", "Our list of phases has no other structure of this formula, so none was compared.", "r²SCAN+rVV10 can choose the wrong magnetic order, or give one to a crystal that really has none."], "caution": "Some of these results are doubtful; see the notes after them.", "structure": {"cell": {"a": 9.271, "b": 4.195, "c": 11, "beta": 109.82}, "sites": [["Rb", "2e", 0.2078, 0.25, 0.2483], ["Cr", "2e", 0.6314, 0.25, 0.1539], ["Sn", "2e", 0.1306, 0.25, 0.5508], ["Te", "2e", 0.1514, 0.25, 0.813], ["Te", "2e", 0.5764, 0.25, 0.8956], ["Te", "2e", 0.6404, 0.25, 0.4168]], "relaxed_in": "r²SCAN+rVV10", "before_relaxation": {"source": "a calculated one from the Alexandria database", "space_group": "P2_1/m", "cell": {"a": 9.355, "b": 4.237, "c": 11.359, "beta": 110.04}, "sites": [["Rb", "2e", 0.2073, 0.25, 0.2468], ["Cr", "2e", 0.6297, 0.25, 0.1517], ["Sn", "2e", 0.1338, 0.25, 0.5547], ["Te", "2e", 0.1556, 0.25, 0.8122], ["Te", "2e", 0.576, 0.25, 0.9007], ["Te", "2e", 0.6359, 0.25, 0.4044]]}}, "values": {"formation_energy_eV_per_atom": -0.617, "energy_above_hull_meV_per_atom": 22, "cohesive_energy_eV_per_atom": 3.21, "band_gap_eV": 0.29, "gap_is_direct": false, "least_direct_gap_eV": 0.6, "density_g_per_cm3": 5.27, "volume_Å3_per_atom": 33.53, "magnetic_order": "ferromagnetic", "kind_of_order_is_decided_in_this_method": false, "net_moment_μB_per_formula_unit": 3.0, "formation_energy_with_spin_orbit_eV_per_atom": -0.609, "band_gap_with_spin_orbit_eV": 0.26, "dimensions_of_bonding": 3, "is_polar": false, "nearest_neighbours_Å": {"Cr–Te": 2.71, "Sn–Te": 2.82, "Rb–Te": 3.61}, "neighbours": {"Rb": "7 Te at 3.61 to 4.05 Å and 1 Sn at 3.63 Å [1 more Te at 4.64 Å]", "Cr": "6 Te at 2.71 to 2.86 Å [CrTe₆ octahedron, angles 83 to 98°]", "Sn": "3 Te (1 at 2.82 and 2 at 2.92 Å), 2 Sn at 3.11 Å and 1 Rb at 3.63 Å", "Te1": "1 Sn at 2.82 Å, 2 Cr at 2.84 Å and 2 Rb at 3.80 Å", "Te2": "3 Cr (1 at 2.71 and 2 at 2.77 Å) and 2 Rb at 3.61 Å", "Te3": "1 Cr at 2.86 Å, 2 Sn at 2.92 Å and 3 Rb (1 at 3.81 and 2 at 4.05 Å)"}, "shortest_distances_of_other_pairs_Å": {"Cr–Sn": 3.87}, "lowest_mixture_of_other_formulas": [{"formula": "RbCr3Te5", "space_group": "C2/m", "share_of_atoms": 0.5, "formation_energy_eV_per_atom": -0.628, "structure_is_by_analogy": true}, {"formula": "Rb3SnTe3", "space_group": "C2/c", "share_of_atoms": 0.259, "formation_energy_eV_per_atom": -1.012, "structure_is_by_analogy": true}, {"formula": "SnTe", "space_group": "Fm-3m", "share_of_atoms": 0.222, "formation_energy_eV_per_atom": -0.283, "structure_is_from": "the Materials Project"}, {"formula": "Sn", "share_of_atoms": 0.018}], "energy_above_that_mixture_meV_per_atom": 22}, "notes_on_the_results": {"notes": ["Through its 6 Te, Cr shares edges with 4 Cr and 2 Sn. Through its 3 Te, Sn shares edges with 2 Cr, and corners with 2 Sn (Sn–Te–Sn 92°). That count leaves out Rb.", "The formation energy is relative to bcc Rb, antiferromagnetic bcc Cr, grey Sn and trigonal Te.", "The magnetic order is undecided, since the lowest states are too close to rank with confidence.", "The gap depends on the order: in r²SCAN+rVV10 and on the same k-points, another state, with opposed spins and no net moment, has a gap that is 0.11 eV wider.", "The band gap is indirect, from a point near k = (0.52, 0.08, −0.47) to a point near k = (0.48, 0.26, −0.54). At their nearest, the two edges' k-points lie 0.28 Å⁻¹ apart. Both edges of the gap belong to the majority spin. The least direct gap within one spin lies at the zone-boundary point k = (0, 0, 0.5). Here k is in the reciprocal axes of the conventional cell.", "Calculated moments can open a gap as narrow as this crystal's in one that is really a metal, as r²SCAN's do in TaSe₂, though a real gap may also be wider."], "on_the_method": {"known_error": "On compounds with a large volume per atom in our tests, it missed measured formation enthalpies by 0.06 eV per atom and volumes by 1.7% on average. Its competing phases and elements may have used any of our builds. Put on one zero, their energies agreed within 0.13 meV per atom in nine of ten, but about one magnetic run in fifty ended in another state."}}, "run_times": {"relaxation_and_ground_state": ["The learned potential PET-OMat, first guess at the structure, which DFT may not use (12 atoms): 11 s on 4 vCPUs (AMD EPYC).", "r²SCAN+rVV10 single point (12 atoms, 30 k-points, spin-polarised): 34 s on 4 vCPUs (Intel Xeon).", "r²SCAN+rVV10 single point, 17 runs (spin-polarised): from 9 s (24 atoms, 30 k-points, light settings) to 41 s (24 atoms, 60 k-points) on 16 vCPUs, summing to 5.1 min.", "r²SCAN+rVV10 relaxation (12 atoms, 48 k-points, spin-polarised, 6 steps): 21 s on 16 vCPUs (Intel Xeon).", "r²SCAN+rVV10 single point with band energies, 4 runs (12 atoms, spin-polarised): from 12 s (36 k-points, bands at 20 k-points) to 36 s (120 k-points, bands at 120 k-points) on 16 vCPUs (Intel Xeon), summing to 1.9 min.", "r²SCAN+rVV10+SOC single point with band energies (12 atoms, 36 k-points, bands at 20 k-points): 34 s on 16 vCPUs (Intel Xeon).", "Together these used 2.2 vCPU-hours."]}}